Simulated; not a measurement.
{"series": "Ions by the loss of tBu from SnMeₙ(tBu), in the gas", "what_changes": "the number of Me ligands, n", "about": "These values are gathered from the members' own records, and the series may have further members that aren't given here. A pair of members is compared in the methods that have both. The methods disagree on it if two put it in opposite orders, each by more than any stated margin, and it's otherwise too close to tell if one is within that margin. Signs are counted likewise. A percentage is null where the mean size is within the margin. Agreement between methods doesn't show that they're right.", "quantities": [{"quantity": "the threshold at 0 K of dissociative attachment, with the electron on what is lost, in eV", "methods_and_checks": ["A threshold is the least energy that an electron has to bring for the parts at rest, with no barrier or resonance calculated, and a negative one means that the step gives out energy. Single points in PySCF, in a triple-zeta basis with diffuse functions (quadruple zeta for CCSD(T)), on ωB97X-D3(BJ) structures, with a shared spin–orbit shift and, unless the value is vertical, zero-point energy. A member may never have been made. Each ion has the lowest form that any start reached. Other isomers weren't searched for, and may lie lower. Thresholds of attachment aren't checked against measurements."], "members": [{"member": "e⁻ + Sn(tBu) → Sn + tBu⁻", "note": "One determinant may give only part of the spin–orbit lowering of the free Sn, so thresholds that produce it may be too high.", "ωB97M-V": 1.89, "PBE0-D3(BJ)": 1.92, "r²SCAN-D4": 1.8, "B2GP-PLYP-D3(BJ)": 1.97, "CCSD(T)": 1.85}, {"member": "e⁻ + SnMe2(tBu) → SnMe2 + tBu⁻", "ωB97M-V": 1.41, "PBE0-D3(BJ)": 1.47, "r²SCAN-D4": 1.4, "B2GP-PLYP-D3(BJ)": 1.42, "CCSD(T)": 1.38}, {"member": "e⁻ + SnMe3(tBu) → SnMe3 + tBu⁻", "ωB97M-V": 2.73, "PBE0-D3(BJ)": 2.66, "r²SCAN-D4": 2.45, "B2GP-PLYP-D3(BJ)": 2.75}], "agreement": {"margin": 0.05, "all methods": {"on_each_member's_sign": {"agree": 3, "disagree": 0}, "on_each_pair's_order": {"agree": 3, "disagree": 0}}, "PBE0-D3(BJ) against ωB97M-V": {"on_each_member's_sign": {"agree": 3, "disagree": 0}, "on_each_pair's_order": {"agree": 3, "disagree": 0}, "mean_difference": 0.00667, "mean_absolute_difference_as_percent_of_the_mean_size": 2.7, "mean_absolute_difference_in_changes_between_members_as_percent_of_their_mean_size": 9.8}, "r²SCAN-D4 against ωB97M-V": {"on_each_member's_sign": {"agree": 3, "disagree": 0}, "on_each_pair's_order": {"agree": 3, "disagree": 0}, "mean_difference": -0.127, "mean_absolute_difference_as_percent_of_the_mean_size": 6.3, "mean_absolute_difference_in_changes_between_members_as_percent_of_their_mean_size": 20.5}, "B2GP-PLYP-D3(BJ) against ωB97M-V": {"on_each_member's_sign": {"agree": 3, "disagree": 0}, "on_each_pair's_order": {"agree": 3, "disagree": 0}, "mean_difference": 0.0367, "mean_absolute_difference_as_percent_of_the_mean_size": 1.8, "mean_absolute_difference_in_changes_between_members_as_percent_of_their_mean_size": 5.3}, "CCSD(T) against ωB97M-V": {"on_each_member's_sign": {"agree": 2, "disagree": 0}, "on_each_pair's_order": {"agree": 1, "disagree": 0}, "mean_difference": -0.035, "mean_absolute_difference_as_percent_of_the_mean_size": 2.1, "mean_absolute_difference_in_changes_between_members_as_percent_of_their_mean_size": 2.1}}}, {"quantity": "the threshold at 0 K of dissociative ionisation, in eV", "methods_and_checks": ["A threshold is the least energy that an electron has to bring for the parts at rest, with no barrier or resonance calculated, and a negative one means that the step gives out energy. Single points in PySCF, in a triple-zeta basis with diffuse functions (quadruple zeta for CCSD(T)), on ωB97X-D3(BJ) structures, with a shared spin–orbit shift and, unless the value is vertical, zero-point energy. A member may never have been made. Each ion has the lowest form that any start reached. Other isomers weren't searched for, and may lie lower. The check that follows covers only the members that are marked as within it. On 16 measured thresholds of dissociative ionisation (of halomethanes, three hydrides and three carbonyls), ωB97M-V is off by a mean of 0.25 eV (2.1%), which passes the limit of 3% that was set beforehand, as do its trends."], "members": [{"member": "e⁻ + Sn(tBu) → Sn⁺ + tBu + 2 e⁻", "ωB97M-V": 8.79, "PBE0-D3(BJ)": 8.83, "r²SCAN-D4": 8.82, "B2GP-PLYP-D3(BJ)": 8.89, "CCSD(T)": 8.97}, {"member": "e⁻ + SnMe2(tBu) → SnMe2⁺ + tBu + 2 e⁻", "ωB97M-V": 8.93, "PBE0-D3(BJ)": 8.8, "r²SCAN-D4": 8.72, "B2GP-PLYP-D3(BJ)": 8.94, "CCSD(T)": 9.13}, {"member": "e⁻ + SnMe3(tBu) → SnMe3⁺ + tBu + 2 e⁻", "ωB97M-V": 8.89, "PBE0-D3(BJ)": 8.71, "r²SCAN-D4": 8.62, "B2GP-PLYP-D3(BJ)": 8.9}], "agreement": {"margin": 0.05, "all methods": {"on_each_member's_sign": {"agree": 3, "disagree": 0}, "on_each_pair's_order": {"agree": 0, "disagree": 2, "too_close_to_tell": 1}}, "PBE0-D3(BJ) against ωB97M-V": {"on_each_member's_sign": {"agree": 3, "disagree": 0}, "on_each_pair's_order": {"agree": 0, "disagree": 1, "too_close_to_tell": 2}, "mean_difference": -0.09, "mean_absolute_difference_as_percent_of_the_mean_size": 1.3, "mean_absolute_difference_in_changes_between_members_as_percent_of_their_mean_size": 157.1}, "r²SCAN-D4 against ωB97M-V": {"on_each_member's_sign": {"agree": 3, "disagree": 0}, "on_each_pair's_order": {"agree": 0, "disagree": 2, "too_close_to_tell": 1}, "mean_difference": -0.15, "mean_absolute_difference_as_percent_of_the_mean_size": 1.9, "mean_absolute_difference_in_changes_between_members_as_percent_of_their_mean_size": 214.3}, "B2GP-PLYP-D3(BJ) against ωB97M-V": {"on_each_member's_sign": {"agree": 3, "disagree": 0}, "on_each_pair's_order": {"agree": 0, "disagree": 0, "too_close_to_tell": 3}, "mean_difference": 0.04, "mean_absolute_difference_as_percent_of_the_mean_size": 0.5, "mean_absolute_difference_in_changes_between_members_as_percent_of_their_mean_size": 64.3}, "CCSD(T) against ωB97M-V": {"on_each_member's_sign": {"agree": 2, "disagree": 0}, "on_each_pair's_order": {"agree": 1, "disagree": 0}, "mean_difference": 0.19, "mean_absolute_difference_as_percent_of_the_mean_size": 2.1, "mean_absolute_difference_in_changes_between_members_as_percent_of_their_mean_size": 14.3}}}, {"quantity": "the threshold at 0 K of dissociative attachment, with the electron on what remains, in eV", "methods_and_checks": ["A threshold is the least energy that an electron has to bring for the parts at rest, with no barrier or resonance calculated, and a negative one means that the step gives out energy. Single points in PySCF, in a triple-zeta basis with diffuse functions (quadruple zeta for CCSD(T)), on ωB97X-D3(BJ) structures, with a shared spin–orbit shift and, unless the value is vertical, zero-point energy. A member may never have been made. Each ion has the lowest form that any start reached. Other isomers weren't searched for, and may lie lower. Thresholds of attachment aren't checked against measurements."], "members": [{"member": "e⁻ + Sn(tBu) → Sn⁻ + tBu", "ωB97M-V": 0.64, "PBE0-D3(BJ)": 0.43, "r²SCAN-D4": 0.21, "B2GP-PLYP-D3(BJ)": 0.7, "CCSD(T)": 0.6}, {"member": "e⁻ + SnMe2(tBu) → SnMe2⁻ + tBu", "ωB97M-V": 0.56, "PBE0-D3(BJ)": 0.45, "r²SCAN-D4": 0.28, "B2GP-PLYP-D3(BJ)": 0.57, "CCSD(T)": 0.6}, {"member": "e⁻ + SnMe3(tBu) → SnMe3⁻ + tBu", "ωB97M-V": 1.03, "PBE0-D3(BJ)": 0.94, "r²SCAN-D4": 0.71, "B2GP-PLYP-D3(BJ)": 1.05}], "agreement": {"margin": 0.05, "all methods": {"on_each_member's_sign": {"agree": 3, "disagree": 0}, "on_each_pair's_order": {"agree": 2, "disagree": 1}}, "PBE0-D3(BJ) against ωB97M-V": {"on_each_member's_sign": {"agree": 3, "disagree": 0}, "on_each_pair's_order": {"agree": 2, "disagree": 0, "too_close_to_tell": 1}, "mean_difference": -0.137, "mean_absolute_difference_as_percent_of_the_mean_size": 18.4, "mean_absolute_difference_in_changes_between_members_as_percent_of_their_mean_size": 25.5}, "r²SCAN-D4 against ωB97M-V": {"on_each_member's_sign": {"agree": 3, "disagree": 0}, "on_each_pair's_order": {"agree": 2, "disagree": 1}, "mean_difference": -0.343, "mean_absolute_difference_as_percent_of_the_mean_size": 46.2, "mean_absolute_difference_in_changes_between_members_as_percent_of_their_mean_size": 31.9}, "B2GP-PLYP-D3(BJ) against ωB97M-V": {"on_each_member's_sign": {"agree": 3, "disagree": 0}, "on_each_pair's_order": {"agree": 3, "disagree": 0}, "mean_difference": 0.03, "mean_absolute_difference_as_percent_of_the_mean_size": 4.0, "mean_absolute_difference_in_changes_between_members_as_percent_of_their_mean_size": 10.6}, "CCSD(T) against ωB97M-V": {"on_each_member's_sign": {"agree": 2, "disagree": 0}, "on_each_pair's_order": {"agree": 0, "disagree": 0, "too_close_to_tell": 1}, "mean_difference": 0.0, "mean_absolute_difference_as_percent_of_the_mean_size": 6.7, "mean_absolute_difference_in_changes_between_members_as_percent_of_their_mean_size": 100.0}}}]}